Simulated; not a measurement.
{"formula": "Rb2Pb2AsP", "space_group": "P3m1", "property": "refractive index and optical absorption", "method": {"name": "r²SCAN+rVV10 by independent particles, moved to HSE06's gap, without excitons, local fields, phonons or spin–orbit coupling", "program": "dft", "known_error": "In our tests on 54 crystals with direct gaps over 1.2 eV, it missed the refractive index measured below the gap by 3% on average, while Abbe numbers were about a quarter too high, and absorption near the edge was often only half the measured."}, "notes": ["The onsets share the error of HSE06's gap. In our tests on 56 compounds of Tl, Pb or Bi, HSE06 without spin–orbit coupling missed the measured gap by 0.5 eV on average, and was usually too wide.", "Coordinates of k are in the reciprocal axes of the conventional cell.", "The remaining notes are on the crystal's structure and ground state.", "Without spin–orbit coupling, the gap in r²SCAN+rVV10 of a compound of Pb, Bi or Po can be far wider than the real one, as it is in PbTe and Bi₂Te₃.", "With spin–orbit coupling a gap in r²SCAN+rVV10 is usually too narrow, so it needn't be nearer the real one than the gap without."], "caution": "Some of these results are doubtful; see the notes after them.", "structure": {"cell": {"a": 4.242, "c": 12.967}, "sites": [["Rb", "1a", 0, 0, 0], ["Rb", "1b", "1/3", "2/3", 0.4932], ["Pb", "1c", "2/3", "1/3", 0.269], ["Pb", "1c", "2/3", "1/3", 0.7743], ["As", "1a", 0, 0, 0.6688], ["P", "1b", "1/3", "2/3", 0.1707]], "relaxed_in": "r²SCAN+rVV10", "starting_structure": "a calculated one from the Open Quantum Materials Database"}, "values": {"refractive_index_at_long_wavelengths": 3.18, "electronic_permittivity": 10.1, "refractive_index_at_589_nm": 3.86, "refractive_index_at_589_nm_by_polarisation": {"across c": 4.24, "along c": 2.97}, "birefringence_at_long_wavelengths": 0.428, "birefringence_at_589_nm": 1.272, "abbe_number": null, "onset_of_direct_absorption_at_1_per_μm_eV": 0.93, "onset_above_band_gap_eV": 0.16, "onset_of_direct_absorption_at_10_per_μm_eV": 1.71, "direct_absorption_at_589_nm_per_μm": 19, "efficiency_of_an_ideal_solar_cell_0.5_μm_thick_by_direct_absorption_percent": 22.4}, "ground_state": {"method": "r²SCAN+rVV10", "program": "dft", "energy_above_hull_meV_per_atom": 15, "magnetic_order": "none"}, "notes_on_the_results": {"notes": ["Every transition is moved up by 0.13 eV, which makes the least direct gap 0.93 eV, as in HSE06. The band gap in HSE06 is 0.76 eV, and without phonons nothing is absorbed between the two.", "The transition across r²SCAN+rVV10's least direct gap, at a point near k = (0.03, 0, 0), is allowed: its Kane energy 2|p|²/m is 1.90 eV, as a mean over polarisations (1.3 across c and 3.1 along c).", "Up to 8 eV, the mean ε₂, smoothed by 0.1 eV, has peaks of 14 at 3.4 eV and 2.4 at 6.9 eV.", "Light of 589 nm lies above the direct gap, so the index there is the real part of a complex one, which we haven't tested and which can change fast with the wavelength. The mean index doesn't rise from 656 nm to 486, where it is 3.65 and 3.43, so it has no Abbe number.", "Sunlight (AM1.5G) offers 56.9 mA/cm² above the band gap of 0.76 eV, of which a film 500 nm thick on a mirror, with no reflection at its front, absorbs 50.6 by direct transitions. With only the radiative loss of a perfect absorber with that gap, a film's efficiency would be 22.4%.", "Spin–orbit coupling, which is left out, narrows the least direct gap by 0.30 eV, and may move the onsets by as much. A solar cell's efficiency could be far from this one."]}, "run_times": {"this_property": ["HSE06 single point with band energies (6 atoms, 144 k-points, bands at 4 k-points): 87 s on 16 vCPUs (Intel Xeon).", "r²SCAN+rVV10 single point with independent-particle optics (6 atoms, 225 k-points, 69 bands, k·p interpolation between the k-points): 61 s on 4 vCPUs (Intel Xeon).", "r²SCAN+rVV10 single point with independent-particle optics (6 atoms, 225 k-points, 1 k-point for the optics, 11 empty bands): 41 s on 4 vCPUs (Intel Xeon).", "Together these used 30 vCPU-minutes."]}}